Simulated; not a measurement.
{"material": "amorphous Hf₆₄Si₂₂Zr₁₄ oxide", "nominal_atomic_percent": {"Hf": 21.33, "O": 66.67, "Si": 7.33, "Zr": 4.67}, "how_its_cells_were_made": "The learned potential PET-MAD-S 1.6 cooled 6 melts of about 100 atoms (starting temperature 4100 to 4500 K) at 90 to 99 K/ps, with its pressure corrected to DFT's, to 45% of their starting temperature, and then to 300 K in a few ps. VASP, in r²SCAN+rVV10 without spin, then relaxed each glass's atoms and volume at 0 K. Springs kept the hot anions from pairing. So fast a quench leaves more disorder than a real glass has, and the composition may really crystallise or unmix.", "cell": "Number 3 of 6. One cell's values scatter about the glass's.", "atoms_in_the_cell": {"Hf": 21, "O": 66, "Si": 7, "Zr": 5}, "structure": {"method": "A learned potential's quench, last relaxed in r²SCAN+rVV10 by our DFT code.", "cubic_cell_side_angstrom": 10.635, "positions_angstrom": {"Hf": [[5.68, 3.85, 2.84], [3.14, 5.87, 0.59], [9.94, 2.76, 8.96], [4.81, 8.77, 0.03], [8.34, 6.48, 3.5], [2.69, 5.85, 4.81], [8.55, 2.78, 1.17], [0.31, 0.21, 1.18], [2.65, 8.96, 5.66], [3.18, 3.41, 8.41], [0.18, 4.23, 4.04], [3.97, 0.13, 2.4], [7.11, 9.87, 1.92], [3.8, 6.85, 7.95], [5.37, 7.24, 3.57], [8.96, 8.24, 10.36], [6.68, 2.16, 7.43], [10.06, 9.83, 4.23], [5.65, 1.88, 10.6], [2.72, 3.01, 1.77], [10.54, 5.41, 0.91]], "O": [[2.1, 7.25, 7.04], [5.09, 6.65, 0.14], [7.25, 4.23, 6.9], [9.73, 6.94, 7.11], [7.45, 8.24, 6.89], [2.09, 4.39, 3.37], [8.41, 2.32, 5.92], [5.25, 8.74, 2.1], [7.6, 6.86, 9.21], [0.29, 9.15, 2.62], [9.2, 7.94, 4.76], [9.09, 9.69, 1.08], [9.26, 9.38, 8.8], [0.66, 2.56, 5.05], [7.53, 2.96, 2.95], [3.56, 6.79, 2.6], [3.53, 5.11, 6.6], [10.27, 5.99, 2.94], [0.97, 5.23, 5.67], [9.21, 4.18, 10.43], [8.39, 0.0, 3.64], [4.14, 4.49, 1.57], [3.89, 9.88, 6.91], [9.74, 9.59, 6.4], [8.65, 6.56, 1.08], [0.8, 9.43, 10.46], [4.16, 7.49, 5.3], [5.82, 0.28, 3.29], [8.96, 4.75, 4.86], [1.69, 4.34, 0.63], [1.61, 7.59, 4.47], [7.88, 2.27, 9.0], [2.96, 1.59, 7.64], [3.83, 2.77, 10.16], [5.79, 3.07, 4.77], [2.14, 1.12, 1.21], [6.97, 8.71, 0.18], [3.2, 9.53, 3.8], [2.77, 1.63, 3.6], [3.06, 9.27, 1.19], [6.55, 5.72, 2.35], [6.42, 0.68, 6.16], [0.2, 0.93, 3.16], [6.77, 6.23, 4.85], [6.63, 3.74, 0.56], [5.35, 8.33, 8.63], [4.61, 5.17, 4.12], [9.7, 4.17, 7.4], [1.22, 9.49, 7.98], [5.37, 0.95, 8.68], [3.25, 5.41, 9.18], [4.69, 2.18, 1.94], [10.52, 6.46, 9.64], [2.92, 7.88, 9.61], [10.06, 1.68, 0.16], [5.73, 6.26, 7.48], [10.15, 3.59, 2.17], [5.07, 3.38, 7.59], [1.14, 3.81, 8.59], [3.29, 10.28, 9.41], [7.37, 1.16, 0.97], [1.23, 10.55, 5.19], [10.39, 1.08, 7.99], [1.43, 6.83, 1.1], [7.32, 8.13, 3.1], [5.18, 0.05, 0.63]], "Si": [[3.92, 0.38, 8.06], [1.34, 1.33, 4.31], [2.01, 9.24, 9.43], [8.96, 8.08, 6.36], [6.63, 7.48, 8.06], [10.33, 10.13, 7.87], [8.65, 3.91, 6.19]], "Zr": [[7.05, 1.37, 4.46], [6.91, 5.76, 0.29], [2.02, 8.14, 2.51], [5.52, 4.8, 5.96], [0.52, 5.75, 7.78]]}}, "density": {"method": "The volume that VASP's r²SCAN+rVV10 gave after the learned potential's quench.", "known_error": "It was 4% from the measured density (root mean square) in 45 oxide glasses and dense films.", "g_per_cm3": 7.53}, "thermal_conductivity": {"method": "Calculated by the harmonic theory of Allen and Feldman, in r²SCAN+rVV10 without spin, by our plane-wave PAW DFT code. That relaxed the cell's atoms again at its volume, to 0.003 eV/Å, and found its force constants by perturbation theory, at 500 eV and Γ. They were interpolated to 4×4×4 wavevectors, with the long-ranged forces of the Born charges. A mode's diffusivity sums its couplings to the others by the heat flux, and we gave that sum's delta function a Gaussian's standard deviation of 1.2 meV, which is four spacings of the lower half of the modes. The modes have Bose–Einstein statistics, and the structure is frozen at every temperature. Anharmonicity, the long free paths of sound waves, any electrons' heat and a film's interfaces are left out.", "known_error": "It usually reads low, and it failed its check on films. For about 55 bulk oxide glasses at room temperature, it gave a median 0.8 of the measured value, and 0.65 to 1.1 for eight in ten. About a quarter of those were measured as diffusivities, which we multiplied by our own heat capacities. For 19 oxide and nitride films the median was 0.8 too, but that range was 0.5 to 1.6, and it predicted the changes between one laboratory's films no better than assuming none. In–Zn and In–Ga–Zn oxides read 0.45 to 0.75, and no oxide of Hf or Zr could be checked. Other temperatures are nearly unchecked, and the cold values can be much lower still, as Si₃N₄'s was at 100 K.", "at_300_k_w_per_m_k": 0.805, "along_x_y_and_z_at_300_k_w_per_m_k": [0.873, 0.789, 0.753], "by_temperature_w_per_m_k": {"100 K": 0.387, "150 K": 0.543, "200 K": 0.659, "250 K": 0.744, "300 K": 0.805, "400 K": 0.881, "500 K": 0.923, "600 K": 0.949}}, "dielectric_response": {"method": "Perturbation theory in r²SCAN+rVV10 by our DFT code, on a shifted 2×2×2 mesh, with the ions' part from the harmonic modes at Γ. One soft mode can dominate that part in a cell.", "known_error": "These weren't themselves checked against measurements. In 356 oxide cells both constants were a median 2% above those of a method in VASP, whose static constant erred by about 25% against measured oxides. That one was 1.6 to 1.8 times too high for five of nine films with much La or Zr, and only 0.4 to 0.6 of the four highest measured constants, those of Nb₂O₅, SrTa₂O₆, LaLuO₃ and a bismuth borate.", "electronic_dielectric_constant": 4.06, "static_dielectric_constant": 19.3, "mean_born_charges_e": {"Hf": 4.95, "O": -2.34, "Si": 3.63, "Zr": 5.07}}, "run_times": ["r²SCAN+rVV10 relaxation, perturbation theory with a field and Allen–Feldman sums in our DFT code (99 atoms): 788 s on 16 vCPUs (AMD EPYC)."]}